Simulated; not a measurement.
{"material": "Sn on N-terminated diamond(111)", "family": "contacts to diamond", "design": {"semiconductor": "diamond", "face": "(111)", "contact": "Sn", "termination": "N"}, "name": "Sn on N-terminated diamond(111)", "semiconductor": "diamond", "semiconductor_face": "(111)", "contact": "Sn", "contact_structure": "white tin", "contact_space_group": "I4_1/amd", "spin": "none, so any magnetic order is left out", "terminating_element": "N", "segregated_element": null, "method": "Periodic cells of alternating semiconductor and contact, each with two interfaces and its own orientation of the contact, which takes the strain. The learned potential PET-MAD chose each cell's endings and arrangement. Our DFT code then relaxed all but the semiconductor's middle in r²SCAN (PAW, 480 eV). A barrier joins r²SCAN's Fermi level to the bulk's HSE06 band edges through the electrostatic potential in that middle, with spin–orbit coupling in the valence edge. It and the interface energy are means of the cell's two interfaces. The interface energy is against the bulk semiconductor and the strained contact, whose strain energy is the learned potential's, at the chemical potentials given, which are in the middle of any range that is left free, and against the pure element for any added atoms. That with no reservoir has each cell at the potentials that favour it least, of those that the two crystals allow. A relaxation has settled once its forces are under 0.12 eV/Å and the next step promises under 0.03 eV, or once they are under 0.35 eV/Å and two steps have gained under 0.03 eV.", "check_against_measurements": {"summary": "This method failed its comparison with measurements on such contacts. Against published hole barriers of 38 contacts on bare or terminated diamond, it was 0.62 eV off (root mean square), and 0.31 eV too high on average. The difference between two contacts or terminations was 0.66 eV off, which ties with the 0.67 eV of predicting none. Compounds and interface energies are unchecked. That comparison came before terminated faces were made to keep their order, and a rerun of most of those cases was no better. The calculated gap is 5.30 eV, against a measured 5.47 (as quoted by Baumann and Nemanich, Journal of Applied Physics 83, 2072, 1998). So these values are this method's, and aren't known to be a real contact's.", "properties": {}}, "notes": ["every interface is clean and at 0 K; the search lets the outer 3 to 4 Å of each crystal mix, which for a reactive metal can take up most or all of the contact, as that may be only 11 Å thick", "the search is short and can miss the lowest arrangement, and the barriers have no image lowering or band bending", "the k-mesh is shifted to leave out the zone's centre, so states at a band's very edge aren't sampled; a negative barrier means that the Fermi level lies in the band, and its size is rough", "VASP supplied the band edges' small steps from the k-mesh to the true extrema, and the spin–orbit shift", "each face has one terminating atom for each of its outer atoms, and the search favoured arrangements that keep that layer on it under the contact"], "caution": "Some of these results are doubtful; see the notes after them.", "electron_barrier_eV": 1.03, "hole_barrier_eV": 4.26, "hse06_band_gap_eV": 5.3, "interface_energy_J_per_m2": 3.47, "interface_energy_with_no_reservoir_J_per_m2": 3.47, "values_are": "means over the cells", "cells_without_a_result": 0, "barrier_standard_error_eV": 0.09, "barrier_standard_error_is": "from the 0.17 eV by which such a contact's cells usually scatter", "chemical_potentials_against_the_elements_eV": {"C": 0.0, "Sn": 0.0}, "cells": [{"contact_face": "(211)", "contact_strains_percent": [5.5, -4.3], "area_angstrom2": 27.4, "formula": "C90N10Sn12", "electron_barrier_eV": 1.04, "hole_barrier_eV": 4.26, "interface_energy_J_per_m2": 3.43, "k_mesh": [6, 4, 1], "largest_force_eV_per_angstrom": 0.437, "relaxation_settled": false, "thickest_mixed_layer_angstrom": 0.0, "contact_atoms": 12, "contact_atoms_over_3.6_angstrom_from_the_semiconductors": 12, "structure_from_the_learned_potential": {"lattice_angstrom": [[0.0, 4.361, 0.0], [-6.294, -2.18, 0.0], [-0.172, 1.87, 35.903]], "species": ["Sn", "Sn", "Sn", "N", "N", "N", "N", "N", "C", "C", "C", "C", "C", "C", "C", "C", "C", "C", "C", "C", "C", "C", "C", "C", "C", "C", "C", "C", "C", "C", "C", "C", "C", "C", "C", "C", "C", "C", "C", "C", "C", "C", "C", "C", "C", "C", "C", "C", "C", "C", "C", "C", "C", "C", "C", "C", "C", "C", "C", "C", "C", "C", "C", "C", "C", "C", "C", "C", "C", "C", "C", "C", "C", "C", "C", "C", "C", "C", "C", "C", "C", "C", "C", "C", "C", "C", "C", "C", "C", "C", "C", "C", "C", "C", "C", "C", "C", "C", "N", "N", "N", "N", "N", "Sn", "Sn", "Sn", "Sn", "Sn", "Sn", "Sn", "Sn", "Sn"], "cartesian_positions_angstrom": [[-6.324, 1.06, -12.642], [-2.819, 2.663, -13.078], [-5.011, -1.164, -11.223], [0.005, 2.898, -8.467], [-1.255, 0.721, -8.473], [-5.03, -1.461, -8.475], [-3.776, 0.718, -8.47], [-2.518, 2.904, -8.466], [-5.032, 1.435, -7.956], [-2.513, 1.45, -7.963], [-1.259, 3.63, -7.962], [-0.009, 1.449, -7.957], [-3.762, -0.727, -7.958], [-2.516, 1.449, -6.421], [-1.258, 3.627, -6.423], [-5.031, 1.452, -6.42], [0.004, 1.45, -6.419], [-3.777, -0.73, -6.422], [0.0, -0.007, -5.906], [-2.516, -0.006, -5.909], [-5.032, -0.002, -5.907], [-3.775, 2.18, -5.906], [-1.256, 2.177, -5.902], [-2.517, -0.012, -4.37], [-1.262, 2.176, -4.363], [-5.039, -0.009, -4.37], [-6.294, -2.187, -4.367], [-3.773, 2.176, -4.366], [-5.034, -1.462, -3.854], [-2.518, 2.901, -3.853], [-3.778, 0.718, -3.86], [-0.001, 2.9, -3.856], [-1.26, 0.72, -3.856], [-5.036, -1.454, -2.313], [-2.518, 2.907, -2.313], [-3.777, 0.727, -2.313], [0.0, 2.907, -2.313], [-1.259, 0.727, -2.313], [-3.777, -0.727, -1.799], [-1.259, 3.634, -1.799], [-2.518, 1.454, -1.799], [-5.036, 1.454, -1.799], [0.0, 1.454, -1.799], [-3.777, -0.727, -0.257], [-1.259, 3.634, -0.257], [-2.518, 1.454, -0.257], [-5.036, 1.454, -0.257], [0.0, 1.454, -0.257], [-2.518, 0.0, 0.257], [0.0, 4.361, 0.257], [-1.259, 2.18, 0.257], [-3.777, 2.18, 0.257], [-5.036, 0.0, 0.257], [-2.518, 0.0, 1.799], [0.0, 4.361, 1.799], [-1.259, 2.18, 1.799], [-3.777, 2.18, 1.799], [-5.036, 0.0, 1.799], [-1.259, 0.727, 2.313], [-5.036, -1.454, 2.313], [0.0, 2.907, 2.313], [-2.518, 2.907, 2.313], [-3.777, 0.727, 2.313], [-1.256, 0.729, 3.857], [-5.035, -1.45, 3.854], [0.005, 2.914, 3.856], [-2.514, 2.909, 3.854], [-3.776, 0.73, 3.854], [-2.517, 1.455, 4.362], [-5.03, 1.458, 4.368], [-1.257, 3.636, 4.364], [-6.292, -0.721, 4.365], [-3.773, -0.727, 4.365], [-1.252, 3.635, 5.903], [-5.028, 1.461, 5.906], [-3.771, -0.722, 5.906], [0.007, 1.458, 5.905], [-2.505, 1.46, 5.902], [-5.029, 0.007, 6.416], [0.006, 0.002, 6.412], [-3.767, 2.184, 6.413], [-1.249, 2.185, 6.419], [-2.509, 0.006, 6.413], [-1.247, 2.184, 7.96], [-5.028, 0.008, 7.958], [0.008, 0.006, 7.956], [-3.771, 2.185, 7.957], [-2.51, 0.009, 7.96], [-6.285, 0.733, 8.468], [-2.51, 2.912, 8.466], [-5.028, -1.444, 8.472], [-1.25, 0.731, 8.472], [-3.772, 0.733, 8.471], [-2.517, 2.912, 10.003], [-5.024, -1.452, 10.008], [0.017, 2.912, 10.0], [-1.25, 0.74, 10.005], [-3.771, 0.731, 10.008], [-6.287, -0.719, 10.517], [-3.77, -0.722, 10.519], [-5.028, 1.456, 10.514], [-2.508, 1.461, 10.522], [-1.249, 3.638, 10.523], [-1.249, 2.743, 13.31], [-3.456, -1.048, 15.143], [-6.244, -1.679, 14.779], [-0.776, 2.539, 16.765], [-4.006, 1.079, 17.065], [-4.842, -1.197, 19.159], [-1.618, 0.294, 18.849], [-2.468, 2.388, 20.919], [-5.718, 0.914, 21.218]]}, "structure_relaxed_in_r2scan": {"lattice_angstrom": [[0.0, 4.361, 0.0], [-6.294, -2.18, 0.0], [-0.254, 1.39, 37.8]], "species": ["Sn", "Sn", "Sn", "N", "N", "N", "N", "N", "C", "C", "C", "C", "C", "C", "C", "C", "C", "C", "C", "C", "C", "C", "C", "C", "C", "C", "C", "C", "C", "C", "C", "C", "C", "C", "C", "C", "C", "C", "C", "C", "C", "C", "C", "C", "C", "C", "C", "C", "C", "C", "C", "C", "C", "C", "C", "C", "C", "C", "C", "C", "C", "C", "C", "C", "C", "C", "C", "C", "C", "C", "C", "C", "C", "C", "C", "C", "C", "C", "C", "C", "C", "C", "C", "C", "C", "C", "C", "C", "C", "C", "C", "C", "C", "C", "C", "C", "C", "C", "N", "N", "N", "N", "N", "Sn", "Sn", "Sn", "Sn", "Sn", "Sn", "Sn", "Sn", "Sn"], "cartesian_positions_angstrom": [[-6.246, 1.104, -13.417], [-2.716, 2.636, -13.898], [-4.898, -1.17, -12.115], [0.001, 2.902, -8.464], [-1.258, 0.72, -8.471], [-5.039, -1.457, -8.462], [-3.774, 0.73, -8.462], [-2.525, 2.91, -8.456], [-5.036, 1.451, -7.964], [-2.512, 1.453, -7.966], [-1.258, 3.631, -7.966], [-0.003, 1.448, -7.962], [-3.785, -0.723, -7.96], [-2.513, 1.454, -6.421], [-1.264, 3.633, -6.422], [-5.028, 1.449, -6.42], [-0.004, 1.45, -6.418], [-3.782, -0.728, -6.417], [0.002, -0.008, -5.92], [-2.522, -0.0, -5.913], [-5.041, -0.002, -5.907], [-3.772, 2.179, -5.908], [-1.258, 2.183, -5.904], [-2.519, 0.002, -4.369], [-1.26, 2.176, -4.36], [-5.035, -0.004, -4.364], [-6.294, -2.185, -4.376], [-3.776, 2.182, -4.365], [-5.039, -1.459, -3.855], [-2.517, 2.91, -3.856], [-3.778, 0.727, -3.855], [0.001, 2.906, -3.856], [-1.256, 0.72, -3.855], [-5.036, -1.454, -2.313], [-2.518, 2.907, -2.313], [-3.777, 0.727, -2.313], [0.0, 2.907, -2.313], [-1.259, 0.727, -2.313], [-3.777, -0.727, -1.799], [-1.259, 3.634, -1.799], [-2.518, 1.454, -1.799], [-5.036, 1.454, -1.799], [0.0, 1.454, -1.799], [-3.777, -0.727, -0.257], [-1.259, 3.634, -0.257], [-2.518, 1.454, -0.257], [-5.036, 1.454, -0.257], [0.0, 1.454, -0.257], [-2.518, 0.0, 0.257], [0.0, 4.361, 0.257], [-1.259, 2.18, 0.257], [-3.777, 2.18, 0.257], [-5.036, 0.0, 0.257], [-2.518, 0.0, 1.799], [0.0, 4.361, 1.799], [-1.259, 2.18, 1.799], [-3.777, 2.18, 1.799], [-5.036, 0.0, 1.799], [-1.259, 0.727, 2.313], [-5.036, -1.454, 2.313], [0.0, 2.907, 2.313], [-2.518, 2.907, 2.313], [-3.777, 0.727, 2.313], [-1.26, 0.727, 3.855], [-5.032, -1.456, 3.855], [-0.001, 2.906, 3.855], [-2.518, 2.911, 3.855], [-3.776, 0.73, 3.855], [-2.517, 1.457, 4.368], [-5.037, 1.452, 4.37], [-1.258, 3.634, 4.369], [-6.292, -0.73, 4.364], [-3.777, -0.724, 4.369], [-1.261, 3.634, 5.911], [-5.036, 1.457, 5.913], [-3.776, -0.727, 5.912], [0.004, 1.456, 5.907], [-2.516, 1.453, 5.91], [-5.033, 0.003, 6.424], [-0.003, 0.002, 6.421], [-3.774, 2.18, 6.423], [-1.256, 2.179, 6.421], [-2.518, 0.001, 6.427], [-1.258, 2.183, 7.964], [-5.031, -0.001, 7.968], [-0.001, -0.005, 7.965], [-3.777, 2.186, 7.966], [-2.517, 0.002, 7.971], [-6.291, 0.723, 8.478], [-2.516, 2.908, 8.477], [-5.039, -1.455, 8.478], [-1.256, 0.729, 8.474], [-3.775, 0.733, 8.478], [-2.518, 2.91, 10.021], [-5.029, -1.449, 10.023], [0.003, 2.904, 10.021], [-1.259, 0.726, 10.018], [-3.773, 0.725, 10.022], [-6.294, -0.731, 10.522], [-3.773, -0.724, 10.533], [-5.033, 1.456, 10.517], [-2.515, 1.456, 10.522], [-1.255, 3.633, 10.517], [-1.295, 2.906, 14.167], [-3.474, -0.877, 15.949], [-6.236, -1.552, 15.485], [-0.65, 2.354, 17.766], [-3.931, 1.253, 17.87], [-4.802, -1.299, 20.203], [-1.629, 0.105, 19.652], [-2.506, 1.901, 21.982], [-5.786, 0.814, 22.073]]}}, {"contact_face": "(211)", "contact_strains_percent": [5.5, -4.3], "area_angstrom2": 27.4, "formula": "C80N10Sn12", "electron_barrier_eV": 1.09, "hole_barrier_eV": 4.21, "interface_energy_J_per_m2": 3.43, "k_mesh": [6, 4, 1], "largest_force_eV_per_angstrom": 0.294, "relaxation_settled": true, "thickest_mixed_layer_angstrom": 0.0, "contact_atoms": 12, "contact_atoms_over_3.6_angstrom_from_the_semiconductors": 12, "structure_from_the_learned_potential": {"lattice_angstrom": [[0.0, 4.361, 0.0], [-6.294, -2.18, 0.0], [-3.381, -1.017, 33.952]], "species": ["Sn", "Sn", "Sn", "N", "N", "N", "N", "N", "C", "C", "C", "C", "C", "C", "C", "C", "C", "C", "C", "C", "C", "C", "C", "C", "C", "C", "C", "C", "C", "C", "C", "C", "C", "C", "C", "C", "C", "C", "C", "C", "C", "C", "C", "C", "C", "C", "C", "C", "C", "C", "C", "C", "C", "C", "C", "C", "C", "C", "C", "C", "C", "C", "C", "C", "C", "C", "C", "C", "C", "C", "C", "C", "C", "C", "C", "C", "C", "C", "C", "C", "C", "C", "C", "C", "C", "C", "C", "C", "N", "N", "N", "N", "N", "Sn", "Sn", "Sn", "Sn", "Sn", "Sn", "Sn", "Sn", "Sn"], "cartesian_positions_angstrom": [[-0.049, 4.309, -12.761], [-3.548, -1.568, -13.073], [-1.328, 2.181, -11.243], [-3.774, 0.726, -8.467], [-2.516, 2.896, -8.466], [-0.006, 2.906, -8.468], [-5.035, -1.458, -8.463], [-1.253, 0.719, -8.467], [-5.029, 1.451, -7.959], [-2.517, 1.441, -7.953], [-1.262, 3.627, -7.95], [-3.782, -0.725, -7.96], [0.007, 1.451, -7.954], [-2.516, 1.449, -6.419], [-1.256, 3.632, -6.418], [-6.292, -0.731, -6.421], [-5.035, 1.449, -6.421], [-3.775, -0.734, -6.421], [-6.293, -2.184, -5.903], [-2.517, -0.007, -5.907], [-1.257, 2.177, -5.906], [-3.776, 2.175, -5.904], [-5.034, -0.005, -5.907], [-0.0, -0.003, -4.362], [-3.777, 2.174, -4.363], [-1.259, 2.176, -4.364], [-5.035, -0.003, -4.364], [-2.516, -0.005, -4.365], [-5.034, -1.458, -3.854], [-2.518, 2.902, -3.854], [-3.774, 0.721, -3.854], [-0.0, 2.904, -3.853], [-1.26, 0.723, -3.852], [-5.036, -1.454, -2.313], [-2.518, 2.907, -2.313], [-3.777, 0.727, -2.313], [0.0, 2.907, -2.313], [-1.259, 0.727, -2.313], [-3.777, -0.727, -1.799], [-1.259, 3.634, -1.799], [-2.518, 1.454, -1.799], [-5.036, 1.454, -1.799], [0.0, 1.454, -1.799], [-3.777, -0.727, -0.257], [-1.259, 3.634, -0.257], [-2.518, 1.454, -0.257], [-5.036, 1.454, -0.257], [0.0, 1.454, -0.257], [-2.518, 0.0, 0.257], [0.0, 4.361, 0.257], [-1.259, 2.18, 0.257], [-3.777, 2.18, 0.257], [-5.036, 0.0, 0.257], [-2.518, 0.0, 1.799], [0.0, 4.361, 1.799], [-1.259, 2.18, 1.799], [-3.777, 2.18, 1.799], [-5.036, 0.0, 1.799], [-1.259, 0.727, 2.313], [-5.036, -1.454, 2.313], [0.0, 2.907, 2.313], [-2.518, 2.907, 2.313], [-3.777, 0.727, 2.313], [-1.26, 0.726, 3.853], [-5.037, -1.451, 3.853], [-0.002, 2.906, 3.854], [-2.52, 2.907, 3.854], [-3.779, 0.728, 3.853], [-6.296, -0.728, 4.364], [-5.038, 1.456, 4.363], [-3.778, -0.726, 4.364], [-1.261, 3.634, 4.363], [-2.518, 1.453, 4.364], [-5.039, 1.453, 5.906], [-0.004, 1.454, 5.906], [-2.523, 1.452, 5.908], [-1.262, 3.632, 5.905], [-3.778, -0.729, 5.906], [-3.78, 2.18, 6.418], [-6.298, 2.181, 6.421], [-1.263, 2.178, 6.418], [-5.037, -0.001, 6.42], [-2.52, -0.002, 6.417], [-3.785, 2.18, 7.955], [-2.52, 0.001, 7.954], [-1.259, 2.184, 7.951], [-6.292, 2.176, 7.961], [-5.043, -0.007, 7.96], [-6.299, 0.724, 8.462], [-5.041, -1.458, 8.471], [-1.264, 0.731, 8.473], [-3.778, 0.724, 8.474], [-2.522, 2.905, 8.47], [-2.392, 1.353, 11.276], [-0.178, 0.735, 13.104], [-3.677, -0.776, 12.776], [-2.827, 1.547, 14.754], [-5.999, 0.786, 15.049], [-5.052, -1.321, 17.071], [-2.035, -0.524, 16.905], [-1.084, 1.724, 18.927], [-4.278, 0.965, 19.218]]}, "structure_relaxed_in_r2scan": {"lattice_angstrom": [[0.0, 4.361, 0.0], [-6.294, -2.18, 0.0], [-3.366, -0.67, 35.858]], "species": ["Sn", "Sn", "Sn", "N", "N", "N", "N", "N", "C", "C", "C", "C", "C", "C", "C", "C", "C", "C", "C", "C", "C", "C", "C", "C", "C", "C", "C", "C", "C", "C", "C", "C", "C", "C", "C", "C", "C", "C", "C", "C", "C", "C", "C", "C", "C", "C", "C", "C", "C", "C", "C", "C", "C", "C", "C", "C", "C", "C", "C", "C", "C", "C", "C", "C", "C", "C", "C", "C", "C", "C", "C", "C", "C", "C", "C", "C", "C", "C", "C", "C", "C", "C", "C", "C", "C", "C", "C", "C", "N", "N", "N", "N", "N", "Sn", "Sn", "Sn", "Sn", "Sn", "Sn", "Sn", "Sn", "Sn"], "cartesian_positions_angstrom": [[-0.065, 4.378, -13.458], [-3.576, -1.513, -13.902], [-1.396, 2.306, -12.105], [-3.78, 0.731, -8.469], [-2.518, 2.907, -8.464], [-0.007, 2.909, -8.466], [-5.041, -1.448, -8.474], [-1.266, 0.724, -8.481], [-5.04, 1.459, -7.973], [-2.518, 1.453, -7.969], [-1.263, 3.638, -7.968], [-3.78, -0.725, -7.974], [-0.01, 1.451, -7.976], [-2.522, 1.458, -6.427], [-1.262, 3.639, -6.428], [-6.303, -0.731, -6.432], [-5.036, 1.459, -6.427], [-3.778, -0.722, -6.43], [-6.298, -2.182, -5.906], [-2.52, 0.004, -5.917], [-1.262, 2.186, -5.92], [-3.778, 2.188, -5.908], [-5.043, 0.001, -5.921], [0.0, 0.001, -4.361], [-3.775, 2.182, -4.364], [-1.257, 2.179, -4.378], [-5.037, 0.002, -4.376], [-2.52, -0.002, -4.373], [-5.033, -1.449, -3.855], [-2.512, 2.906, -3.856], [-3.778, 0.726, -3.856], [-0.001, 2.905, -3.855], [-1.263, 0.728, -3.857], [-5.036, -1.454, -2.313], [-2.518, 2.907, -2.313], [-3.777, 0.727, -2.313], [0.0, 2.907, -2.313], [-1.259, 0.727, -2.313], [-3.777, -0.727, -1.799], [-1.259, 3.634, -1.799], [-2.518, 1.454, -1.799], [-5.036, 1.454, -1.799], [0.0, 1.454, -1.799], [-3.777, -0.727, -0.257], [-1.259, 3.634, -0.257], [-2.518, 1.454, -0.257], [-5.036, 1.454, -0.257], [0.0, 1.454, -0.257], [-2.518, 0.0, 0.257], [0.0, 4.361, 0.257], [-1.259, 2.18, 0.257], [-3.777, 2.18, 0.257], [-5.036, 0.0, 0.257], [-2.518, 0.0, 1.799], [0.0, 4.361, 1.799], [-1.259, 2.18, 1.799], [-3.777, 2.18, 1.799], [-5.036, 0.0, 1.799], [-1.259, 0.727, 2.313], [-5.036, -1.454, 2.313], [0.0, 2.907, 2.313], [-2.518, 2.907, 2.313], [-3.777, 0.727, 2.313], [-1.262, 0.726, 3.857], [-5.033, -1.457, 3.857], [0.0, 2.905, 3.856], [-2.518, 2.908, 3.854], [-3.776, 0.729, 3.856], [-6.294, -0.73, 4.367], [-5.036, 1.451, 4.375], [-3.775, -0.725, 4.369], [-1.258, 3.632, 4.37], [-2.518, 1.456, 4.372], [-5.032, 1.455, 5.92], [0.005, 1.459, 5.913], [-2.512, 1.45, 5.915], [-1.253, 3.639, 5.915], [-3.769, -0.73, 5.913], [-3.768, 2.178, 6.43], [-6.291, 2.186, 6.431], [-1.257, 2.184, 6.426], [-5.025, -0.0, 6.429], [-2.514, -0.002, 6.427], [-3.772, 2.185, 7.974], [-2.512, -0.0, 7.967], [-1.253, 2.184, 7.971], [-6.289, 2.185, 7.976], [-5.029, -0.001, 7.974], [-6.288, 0.729, 8.472], [-5.03, -1.453, 8.479], [-1.258, 0.729, 8.471], [-3.767, 0.728, 8.468], [-2.511, 2.911, 8.472], [-2.341, 1.051, 12.147], [-0.167, 0.537, 13.968], [-3.678, -1.017, 13.504], [-2.974, 1.668, 15.82], [-6.02, 0.586, 15.894], [-5.131, -1.226, 18.208], [-2.018, -0.448, 17.71], [-1.099, 2.129, 20.035], [-4.148, 1.028, 20.094]]}}, {"contact_face": "(110)", "contact_strains_percent": [5.8, -2.1], "area_angstrom2": 27.4, "formula": "C80N10Sn14", "electron_barrier_eV": 0.98, "hole_barrier_eV": 4.32, "interface_energy_J_per_m2": 3.49, "k_mesh": [6, 4, 1], "largest_force_eV_per_angstrom": 0.187, "relaxation_settled": false, "thickest_mixed_layer_angstrom": 0.0, "contact_atoms": 14, "contact_atoms_over_3.6_angstrom_from_the_semiconductors": 14, "structure_from_the_learned_potential": {"lattice_angstrom": [[0.0, 4.361, 0.0], [-6.294, -2.18, 0.0], [3.098, 3.108, 35.862]], "species": ["Sn", "Sn", "Sn", "N", "N", "N", "N", "N", "C", "C", "C", "C", "C", "C", "C", "C", "C", "C", "C", "C", "C", "C", "C", "C", "C", "C", "C", "C", "C", "C", "C", "C", "C", "C", "C", "C", "C", "C", "C", "C", "C", "C", "C", "C", "C", "C", "C", "C", "C", "C", "C", "C", "C", "C", "C", "C", "C", "C", "C", "C", "C", "C", "C", "C", "C", "C", "C", "C", "C", "C", "C", "C", "C", "C", "C", "C", "C", "C", "C", "C", "C", "C", "C", "C", "C", "C", "C", "C", "N", "N", "N", "N", "N", "Sn", "Sn", "Sn", "Sn", "Sn", "Sn", "Sn", "Sn", "Sn", "Sn", "Sn"], "cartesian_positions_angstrom": [[-0.288, 2.55, -12.996], [-3.819, 1.05, -12.626], [-2.508, -1.179, -11.188], [-2.516, 2.908, -8.469], [-3.773, 0.726, -8.461], [-5.031, -1.45, -8.462], [-1.256, 0.727, -8.468], [-6.292, 0.73, -8.46], [-5.033, 1.458, -7.953], [-6.289, -0.724, -7.954], [-2.514, 1.443, -7.952], [-1.244, 3.641, -7.948], [-3.785, -0.721, -7.948], [-5.033, 1.454, -6.417], [-6.292, -0.725, -6.417], [-2.517, 1.457, -6.417], [-1.259, 3.635, -6.415], [-3.774, -0.726, -6.415], [-6.292, 2.182, -5.907], [-2.516, 0.002, -5.905], [-1.258, 2.182, -5.906], [-5.033, 0.001, -5.907], [-3.776, 2.182, -5.906], [-1.258, 2.18, -4.365], [-6.294, 2.178, -4.366], [-5.035, 0.0, -4.367], [-2.517, 0.002, -4.364], [-3.774, 2.184, -4.366], [-5.036, -1.453, -3.854], [-2.515, 2.91, -3.853], [-3.776, 0.73, -3.855], [0.001, 2.905, -3.854], [-1.257, 0.726, -3.853], [-5.036, -1.454, -2.313], [-2.518, 2.907, -2.313], [-3.777, 0.727, -2.313], [0.0, 2.907, -2.313], [-1.259, 0.727, -2.313], [-3.777, -0.727, -1.799], [-1.259, 3.634, -1.799], [-2.518, 1.454, -1.799], [-5.036, 1.454, -1.799], [0.0, 1.454, -1.799], [-3.777, -0.727, -0.257], [-1.259, 3.634, -0.257], [-2.518, 1.454, -0.257], [-5.036, 1.454, -0.257], [0.0, 1.454, -0.257], [-2.518, 0.0, 0.257], [0.0, 4.361, 0.257], [-1.259, 2.18, 0.257], [-3.777, 2.18, 0.257], [-5.036, 0.0, 0.257], [-2.518, 0.0, 1.799], [0.0, 4.361, 1.799], [-1.259, 2.18, 1.799], [-3.777, 2.18, 1.799], [-5.036, 0.0, 1.799], [-1.259, 0.727, 2.313], [-5.036, -1.454, 2.313], [0.0, 2.907, 2.313], [-2.518, 2.907, 2.313], [-3.777, 0.727, 2.313], [-1.259, 0.728, 3.853], [-5.036, -1.452, 3.854], [-0.002, 2.906, 3.853], [-2.519, 2.906, 3.852], [-3.778, 0.723, 3.853], [-1.261, 3.634, 4.364], [-3.776, -0.729, 4.365], [-5.037, 1.452, 4.365], [-2.52, 1.452, 4.363], [-0.001, 1.453, 4.366], [-1.262, 3.632, 5.908], [-3.781, -0.728, 5.905], [-0.003, 1.453, 5.906], [-2.52, 1.452, 5.907], [-5.035, 1.452, 5.909], [-5.039, -0.001, 6.419], [-2.522, -0.004, 6.417], [-3.777, 2.181, 6.418], [-1.261, 2.18, 6.419], [-0.001, 0.0, 6.42], [-3.791, 2.176, 7.95], [-2.52, 0.012, 7.948], [-5.04, -0.004, 7.955], [-1.249, 2.174, 7.953], [-6.297, 2.176, 7.957], [-6.299, 0.724, 8.465], [-5.039, -1.458, 8.463], [-1.265, 0.726, 8.467], [-3.78, 0.728, 8.464], [-2.522, 2.908, 8.469], [-2.549, -1.346, 11.233], [-3.859, 0.873, 12.655], [-0.33, 2.385, 13.026], [-0.029, 0.216, 14.995], [-3.149, -1.181, 14.718], [-4.922, 0.355, 16.915], [-2.01, 1.423, 16.892], [-1.793, -0.738, 18.981], [-5.171, -1.846, 18.999], [0.002, 2.112, 21.178], [-3.181, 1.31, 20.896]]}, "structure_relaxed_in_r2scan": {"lattice_angstrom": [[0.0, 4.361, 0.0], [-6.294, -2.18, 0.0], [3.279, 3.081, 36.681]], "species": ["Sn", "Sn", "Sn", "N", "N", "N", "N", "N", "C", "C", "C", "C", "C", "C", "C", "C", "C", "C", "C", "C", "C", "C", "C", "C", "C", "C", "C", "C", "C", "C", "C", "C", "C", "C", "C", "C", "C", "C", "C", "C", "C", "C", "C", "C", "C", "C", "C", "C", "C", "C", "C", "C", "C", "C", "C", "C", "C", "C", "C", "C", "C", "C", "C", "C", "C", "C", "C", "C", "C", "C", "C", "C", "C", "C", "C", "C", "C", "C", "C", "C", "C", "C", "C", "C", "C", "C", "C", "C", "N", "N", "N", "N", "N", "Sn", "Sn", "Sn", "Sn", "Sn", "Sn", "Sn", "Sn", "Sn", "Sn", "Sn"], "cartesian_positions_angstrom": [[-0.128, 1.775, -12.841], [-4.211, 1.476, -13.132], [-2.309, -0.735, -12.504], [-2.519, 2.906, -8.462], [-3.775, 0.727, -8.47], [-5.036, -1.454, -8.467], [-1.259, 0.726, -8.465], [-6.293, 0.727, -8.461], [-5.032, 1.454, -7.965], [-6.294, -0.729, -7.964], [-2.518, 1.453, -7.964], [-1.26, 3.633, -7.965], [-3.778, -0.726, -7.967], [-5.031, 1.454, -6.42], [-6.293, -0.729, -6.419], [-2.514, 1.452, -6.42], [-1.258, 3.632, -6.42], [-3.776, -0.727, -6.423], [-6.292, 2.177, -5.91], [-2.517, -0.002, -5.909], [-1.256, 2.18, -5.906], [-5.035, -0.0, -5.909], [-3.772, 2.181, -5.908], [-1.255, 2.181, -4.363], [-6.293, 2.182, -4.368], [-5.034, -0.001, -4.367], [-2.515, -0.003, -4.366], [-3.776, 2.177, -4.365], [-5.033, -1.454, -3.854], [-2.517, 2.905, -3.854], [-3.774, 0.724, -3.854], [0.004, 2.909, -3.854], [-1.257, 0.727, -3.854], [-5.036, -1.454, -2.313], [-2.518, 2.907, -2.313], [-3.777, 0.727, -2.313], [0.0, 2.907, -2.313], [-1.259, 0.727, -2.313], [-3.777, -0.727, -1.799], [-1.259, 3.634, -1.799], [-2.518, 1.454, -1.799], [-5.036, 1.454, -1.799], [0.0, 1.454, -1.799], [-3.777, -0.727, -0.257], [-1.259, 3.634, -0.257], [-2.518, 1.454, -0.257], [-5.036, 1.454, -0.257], [0.0, 1.454, -0.257], [-2.518, 0.0, 0.257], [0.0, 4.361, 0.257], [-1.259, 2.18, 0.257], [-3.777, 2.18, 0.257], [-5.036, 0.0, 0.257], [-2.518, 0.0, 1.799], [0.0, 4.361, 1.799], [-1.259, 2.18, 1.799], [-3.777, 2.18, 1.799], [-5.036, 0.0, 1.799], [-1.259, 0.727, 2.313], [-5.036, -1.454, 2.313], [0.0, 2.907, 2.313], [-2.518, 2.907, 2.313], [-3.777, 0.727, 2.313], [-1.263, 0.724, 3.854], [-5.036, -1.456, 3.854], [-0.003, 2.904, 3.854], [-2.522, 2.906, 3.854], [-3.779, 0.727, 3.854], [-1.262, 3.631, 4.366], [-3.778, -0.726, 4.368], [-5.039, 1.452, 4.367], [-2.52, 1.453, 4.368], [-0.002, 1.45, 4.365], [-1.261, 3.633, 5.909], [-3.779, -0.729, 5.911], [-0.003, 1.45, 5.908], [-2.52, 1.452, 5.91], [-5.039, 1.448, 5.909], [-5.039, -0.005, 6.421], [-2.519, -0.001, 6.42], [-3.781, 2.178, 6.419], [-1.26, 2.179, 6.418], [-0.001, -0.003, 6.422], [-3.779, 2.176, 7.964], [-2.52, -0.004, 7.964], [-5.037, -0.004, 7.966], [-1.26, 2.181, 7.963], [-6.292, 2.178, 7.966], [-6.295, 0.724, 8.466], [-5.034, -1.457, 8.469], [-1.259, 0.726, 8.458], [-3.779, 0.723, 8.466], [-2.521, 2.904, 8.461], [-2.135, -0.908, 12.258], [-4.034, 1.304, 12.936], [0.03, 1.61, 12.705], [-0.122, -0.023, 15.152], [-3.259, -0.949, 15.215], [-5.241, 0.318, 17.205], [-2.03, 1.421, 17.089], [-2.124, -0.753, 19.288], [-5.188, -1.861, 19.396], [-0.106, 2.337, 21.245], [-3.249, 1.112, 21.342]]}}, {"contact_face": "(100)", "contact_strains_percent": [4.5, -2.0], "area_angstrom2": 38.4, "formula": "C112N14Sn16", "electron_barrier_eV": 1.02, "hole_barrier_eV": 4.27, "interface_energy_J_per_m2": 3.52, "k_mesh": [6, 6, 1], "largest_force_eV_per_angstrom": 0.159, "relaxation_settled": true, "thickest_mixed_layer_angstrom": 0.0, "contact_atoms": 16, "contact_atoms_over_3.6_angstrom_from_the_semiconductors": 16, "structure_from_the_learned_potential": {"lattice_angstrom": [[-1.259, 6.541, 0.0], [-5.035, -4.361, 0.0], [-1.646, -1.149, 33.23]], "species": ["Sn", "Sn", "Sn", "Sn", "Sn", "Sn", "N", "N", "N", "N", "N", "N", "N", "C", "C", "C", "C", "C", "C", "C", "C", "C", "C", "C", "C", "C", "C", "C", "C", "C", "C", "C", "C", "C", "C", "C", "C", "C", "C", "C", "C", "C", "C", "C", "C", "C", "C", "C", "C", "C", "C", "C", "C", "C", "C", "C", "C", "C", "C", "C", "C", "C", "C", "C", "C", "C", "C", "C", "C", "C", "C", "C", "C", "C", "C", "C", "C", "C", "C", "C", "C", "C", "C", "C", "C", "C", "C", "C", "C", "C", "C", "C", "C", "C", "C", "C", "C", "C", "C", "C", "C", "C", "C", "C", "C", "C", "C", "C", "C", "C", "C", "C", "C", "C", "C", "C", "C", "C", "C", "C", "C", "C", "C", "C", "C", "N", "N", "N", "N", "N", "N", "N", "Sn", "Sn", "Sn", "Sn", "Sn", "Sn", "Sn", "Sn", "Sn", "Sn"], "cartesian_positions_angstrom": [[-4.334, -2.49, -13.644], [-4.946, 0.807, -13.628], [-2.761, 2.958, -13.64], [-2.149, -0.348, -13.652], [-1.18, 1.507, -11.365], [-1.781, 4.83, -11.339], [-3.772, 0.73, -8.467], [-2.514, 2.906, -8.469], [-1.258, 5.088, -8.475], [-5.034, -1.452, -8.471], [-2.515, -1.451, -8.469], [-1.256, 0.731, -8.471], [-5.034, 2.91, -8.463], [-5.026, 1.462, -7.955], [-2.522, 1.457, -7.954], [-3.777, 3.636, -7.957], [-3.776, -0.721, -7.957], [-1.264, -0.726, -7.953], [-1.257, 3.63, -7.951], [-5.028, -2.9, -7.95], [-5.036, 1.455, -6.419], [-2.517, 1.456, -6.42], [-3.776, 3.634, -6.421], [-3.774, -0.726, -6.422], [-1.257, -0.722, -6.417], [-1.258, 3.638, -6.418], [-5.035, -2.905, -6.42], [-5.035, 0.001, -5.906], [-2.518, 0.004, -5.907], [-3.778, 2.182, -5.906], [-1.259, 2.185, -5.907], [-2.518, 4.362, -5.907], [-3.776, -2.182, -5.907], [-6.293, 2.185, -5.906], [-5.035, -0.0, -4.364], [-1.26, 2.183, -4.364], [-3.777, 2.182, -4.364], [-3.777, -2.18, -4.364], [-2.519, 0.002, -4.366], [-2.519, 4.363, -4.363], [-0.002, 0.0, -4.365], [-5.035, -1.453, -3.854], [-1.258, 5.088, -3.855], [-3.779, 0.728, -3.853], [-5.038, 2.907, -3.852], [-1.26, 0.73, -3.853], [-2.518, 2.91, -3.853], [-2.519, -1.454, -3.852], [-5.036, -1.454, -2.313], [-1.259, 5.088, -2.313], [-3.777, 0.727, -2.313], [-5.036, 2.907, -2.313], [-1.259, 0.727, -2.313], [-2.518, 2.907, -2.313], [-2.518, -1.454, -2.313], [-3.777, -0.727, -1.799], [-5.036, 1.454, -1.799], [-2.518, 1.454, -1.799], [-3.777, 3.634, -1.799], [-5.036, -2.907, -1.799], [-1.259, 3.634, -1.799], [-1.259, -0.727, -1.799], [-3.777, -0.727, -0.257], [-5.036, 1.454, -0.257], [-2.518, 1.454, -0.257], [-3.777, 3.634, -0.257], [-5.036, -2.907, -0.257], [-1.259, 3.634, -0.257], [-1.259, -0.727, -0.257], [-2.518, 0.0, 0.257], [-3.777, 2.18, 0.257], [-1.259, 2.18, 0.257], [-2.518, 4.361, 0.257], [-3.777, -2.18, 0.257], [-5.036, 0.0, 0.257], [-1.259, 6.541, 0.257], [-2.518, 0.0, 1.799], [-3.777, 2.18, 1.799], [-1.259, 2.18, 1.799], [-2.518, 4.361, 1.799], [-3.777, -2.18, 1.799], [-5.036, 0.0, 1.799], [-1.259, 6.541, 1.799], [-1.259, 0.727, 2.313], [-2.518, 2.907, 2.313], [-5.036, -1.454, 2.313], [-1.259, 5.088, 2.313], [-2.518, -1.454, 2.313], [-3.777, 0.727, 2.313], [-5.036, 2.907, 2.313], [-1.259, 0.732, 3.854], [-2.519, 2.911, 3.854], [-5.034, -1.449, 3.851], [-1.258, 5.09, 3.856], [-2.518, -1.45, 3.852], [-3.779, 0.73, 3.854], [-5.036, 2.911, 3.855], [-3.778, 3.638, 4.364], [-1.259, 3.635, 4.365], [-3.778, -0.723, 4.363], [-5.036, -2.902, 4.362], [-1.26, -0.722, 4.364], [-5.034, 1.458, 4.367], [-2.519, 1.456, 4.364], [-3.782, -0.721, 5.906], [-1.26, 3.637, 5.907], [-3.777, 3.637, 5.908], [-5.036, -2.904, 5.906], [-1.263, -0.721, 5.907], [-5.038, 1.46, 5.909], [-2.518, 1.46, 5.906], [-5.039, -4.358, 6.42], [-1.259, 2.184, 6.418], [-2.523, 0.007, 6.418], [-3.777, -2.175, 6.421], [-2.519, 4.365, 6.418], [-3.777, 2.184, 6.418], [-5.04, 0.006, 6.422], [-1.256, 2.185, 7.951], [0.001, 0.006, 7.955], [-2.516, 4.371, 7.953], [-3.786, -2.181, 7.96], [-3.784, 2.181, 7.952], [-2.518, 0.009, 7.955], [-5.036, 0.001, 7.96], [-1.261, 5.093, 8.466], [-2.52, 2.913, 8.471], [-5.035, 2.91, 8.465], [-5.04, -1.451, 8.469], [-3.775, 0.731, 8.468], [-1.26, 0.733, 8.467], [-2.519, -1.448, 8.477], [-1.865, -1.14, 11.35], [-2.508, 2.175, 11.365], [-1.511, 4.025, 13.655], [-0.911, 0.745, 13.641], [-3.745, -1.478, 13.627], [-4.38, 1.823, 13.648], [-1.83, 4.052, 16.639], [-1.144, 0.832, 16.635], [-3.5, -1.5, 16.592], [-4.15, 1.705, 16.6]]}, "structure_relaxed_in_r2scan": {"lattice_angstrom": [[-1.259, 6.541, 0.0], [-5.035, -4.361, 0.0], [-1.652, -1.298, 35.028]], "species": ["Sn", "Sn", "Sn", "Sn", "Sn", "Sn", "N", "N", "N", "N", "N", "N", "N", "C", "C", "C", "C", "C", "C", "C", "C", "C", "C", "C", "C", "C", "C", "C", "C", "C", "C", "C", "C", "C", "C", "C", "C", "C", "C", "C", "C", "C", "C", "C", "C", "C", "C", "C", "C", "C", "C", "C", "C", "C", "C", "C", "C", "C", "C", "C", "C", "C", "C", "C", "C", "C", "C", "C", "C", "C", "C", "C", "C", "C", "C", "C", "C", "C", "C", "C", "C", "C", "C", "C", "C", "C", "C", "C", "C", "C", "C", "C", "C", "C", "C", "C", "C", "C", "C", "C", "C", "C", "C", "C", "C", "C", "C", "C", "C", "C", "C", "C", "C", "C", "C", "C", "C", "C", "C", "C", "C", "C", "C", "C", "C", "N", "N", "N", "N", "N", "N", "N", "Sn", "Sn", "Sn", "Sn", "Sn", "Sn", "Sn", "Sn", "Sn", "Sn"], "cartesian_positions_angstrom": [[-4.437, -2.44, -14.577], [-5.078, 0.874, -14.53], [-2.79, 2.905, -14.524], [-2.192, -0.352, -14.564], [-1.166, 1.502, -12.235], [-1.834, 4.856, -12.21], [-3.777, 0.724, -8.47], [-2.52, 2.91, -8.47], [-1.26, 5.089, -8.47], [-5.039, -1.452, -8.472], [-2.515, -1.452, -8.47], [-1.259, 0.731, -8.469], [-5.037, 2.905, -8.47], [-5.036, 1.451, -7.968], [-2.519, 1.456, -7.97], [-3.78, 3.635, -7.968], [-3.778, -0.73, -7.969], [-1.258, -0.723, -7.967], [-1.261, 3.636, -7.968], [-5.035, -2.905, -7.969], [-5.036, 1.453, -6.423], [-2.52, 1.454, -6.425], [-3.777, 3.634, -6.424], [-3.777, -0.727, -6.424], [-1.26, -0.726, -6.423], [-1.26, 3.634, -6.424], [-5.036, -2.908, -6.424], [-5.036, -0.001, -5.912], [-2.519, 0.001, -5.911], [-3.777, 2.181, -5.912], [-1.26, 2.18, -5.913], [-2.518, 4.361, -5.911], [-3.777, -2.181, -5.912], [-6.294, 2.18, -5.912], [-5.036, -0.001, -4.369], [-1.26, 2.18, -4.37], [-3.777, 2.181, -4.368], [-3.777, -2.181, -4.369], [-2.518, 0.0, -4.368], [-2.518, 4.361, -4.368], [-0.001, -0.0, -4.369], [-5.036, -1.455, -3.855], [-1.258, 5.087, -3.855], [-3.777, 0.727, -3.855], [-5.036, 2.907, -3.855], [-1.259, 0.727, -3.855], [-2.517, 2.907, -3.855], [-2.518, -1.454, -3.855], [-5.036, -1.454, -2.313], [-1.259, 5.088, -2.313], [-3.777, 0.727, -2.313], [-5.036, 2.907, -2.313], [-1.259, 0.727, -2.313], [-2.518, 2.907, -2.313], [-2.518, -1.454, -2.313], [-3.777, -0.727, -1.799], [-5.036, 1.454, -1.799], [-2.518, 1.454, -1.799], [-3.777, 3.634, -1.799], [-5.036, -2.907, -1.799], [-1.259, 3.634, -1.799], [-1.259, -0.727, -1.799], [-3.777, -0.727, -0.257], [-5.036, 1.454, -0.257], [-2.518, 1.454, -0.257], [-3.777, 3.634, -0.257], [-5.036, -2.907, -0.257], [-1.259, 3.634, -0.257], [-1.259, -0.727, -0.257], [-2.518, 0.0, 0.257], [-3.777, 2.18, 0.257], [-1.259, 2.18, 0.257], [-2.518, 4.361, 0.257], [-3.777, -2.18, 0.257], [-5.036, 0.0, 0.257], [-1.259, 6.541, 0.257], [-2.518, 0.0, 1.799], [-3.777, 2.18, 1.799], [-1.259, 2.18, 1.799], [-2.518, 4.361, 1.799], [-3.777, -2.18, 1.799], [-5.036, 0.0, 1.799], [-1.259, 6.541, 1.799], [-1.259, 0.727, 2.313], [-2.518, 2.907, 2.313], [-5.036, -1.454, 2.313], [-1.259, 5.088, 2.313], [-2.518, -1.454, 2.313], [-3.777, 0.727, 2.313], [-5.036, 2.907, 2.313], [-1.259, 0.727, 3.855], [-2.518, 2.908, 3.855], [-5.036, -1.453, 3.855], [-1.26, 5.088, 3.855], [-2.518, -1.453, 3.855], [-3.777, 0.728, 3.855], [-5.035, 2.908, 3.855], [-3.776, 3.634, 4.369], [-1.259, 3.634, 4.369], [-3.777, -0.726, 4.368], [-5.035, -2.907, 4.368], [-1.259, -0.726, 4.368], [-5.036, 1.454, 4.368], [-2.518, 1.454, 4.368], [-3.776, -0.727, 5.911], [-1.258, 3.635, 5.912], [-3.776, 3.634, 5.912], [-5.036, -2.906, 5.911], [-1.259, -0.726, 5.911], [-5.036, 1.454, 5.911], [-2.518, 1.455, 5.911], [-5.034, -4.36, 6.423], [-1.258, 2.181, 6.423], [-2.517, 0.001, 6.423], [-3.776, -2.18, 6.424], [-2.517, 4.362, 6.423], [-3.777, 2.181, 6.424], [-5.034, 0.0, 6.424], [-1.26, 2.182, 7.966], [-0.002, -0.0, 7.967], [-2.517, 4.364, 7.966], [-3.776, -2.184, 7.968], [-3.775, 2.181, 7.968], [-2.519, 0.0, 7.967], [-5.036, -0.003, 7.968], [-1.256, 5.088, 8.471], [-2.518, 2.91, 8.467], [-5.036, 2.904, 8.471], [-5.034, -1.456, 8.471], [-3.778, 0.727, 8.469], [-1.26, 0.728, 8.467], [-2.519, -1.455, 8.466], [-1.864, -1.131, 12.101], [-2.49, 2.197, 12.127], [-1.478, 4.071, 14.438], [-0.864, 0.787, 14.405], [-3.645, -1.532, 14.409], [-4.266, 1.776, 14.448], [-1.75, 3.896, 17.494], [-1.104, 0.671, 17.46], [-3.536, -1.497, 17.403], [-4.227, 1.752, 17.435]]}}], "notes_on_the_results": {"notes": ["the relaxation of cells 1 and 3 stopped before it had settled, so those values aren't a fully relaxed interface's"]}, "run_times": ["structure search with the learned potential PET-MAD, 6 runs (102 to 224 atoms): 846 to 2,097 s each on 16 vCPUs (AMD EPYC).", "r²SCAN relaxation in our DFT code, 4 runs (102 to 142 atoms): 302 to 421 s each on 16 vCPUs (Intel Xeon).", "r²SCAN single point in our DFT code, 4 runs (102 to 142 atoms): 216 to 536 s each on 16 vCPUs (Intel Xeon)."]}